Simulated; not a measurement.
{"formula": "K4CuPu3O12", "space_group": "Im-3m", "property": "relaxed structure and formation energy", "method": {"name": "r²SCAN", "program": "dft", "known_error": "On compounds of Pa to Cm in our tests, with or without rVV10, it missed over 50 measured formation enthalpies by 0.07 to 0.08 eV per atom and 147 volumes by 2.2% on average."}, "notes": ["A learned potential took the relaxation's first steps, and DFT finished it. No distortion of lower symmetry was looked for, except any that an order of spins or orbitals brings, so the crystal may be unstable against one.", "The values with spin–orbit coupling rest on a further run, with no atom moved and the spins started along c. All the others leave it out. With Pa to Cm we haven't tested the coupling's effect on the formation energy against measurement, and it can differ much between functionals and between programs.", "The hull is built from a list of measured and predicted phases of these elements, in the same method. Most of those were relaxed by a learned potential and then loosely by DFT, which in a few left the potential's cell as it was.", "In our tests the cohesive energies of 22 transition metals missed by 0.4 eV per atom on average, and a compound carries its elements' errors in proportion.", "In our tests the cohesive energies of Th to Cm missed by up to 1 eV per atom.", "The density takes Pu's mass number as 244.", "The states at the Fermi level are averaged over about 0.1 eV.", "A label such as O1 counts that element's sites, in the structure's order.", "The formation energy is relative to bcc K, fcc Cu, distorted δ-Pu (not its usual form, antiferromagnetic in r²SCAN, unlike the real metal) and O₂ molecules.", "Our list of phases has no other structure of this formula, so none was compared.", "A partly filled 5f shell has several states in r²SCAN, and a calculation can end in one that is up to 0.1 eV per atom above the lowest, with another gap and another ranking of the magnetic orders.", "The moments on plutonium are the spins alone, without the orbital moment, which opposes the spin and is usually as large or larger. The real moments on plutonium, and their order, may be quite different, or they may vanish.", "Plutonium has no stable isotope, so this crystal is radioactive.", "r²SCAN puts the filled 5f levels of plutonium too high and the empty ones too low, which can close a gap, and then makes its magnetic order unreliable.", "Without a U, r²SCAN can turn an insulating oxide or halide with moments into a metal.", "r²SCAN can give a metal moments that are too large, or that the real one lacks, and can choose the wrong order."], "caution": "Some of these results are doubtful; see the notes after them.", "values": {"formation_energy_eV_per_atom": -2.322, "energy_above_hull_meV_per_atom": 73, "cohesive_energy_eV_per_atom": 4.88, "band_gap_eV": 0.0, "states_at_fermi_level_per_eV_per_atom": 0.18, "unenhanced_sommerfeld_coefficient_mJ_per_K2_per_mol_of_atoms": 0.43, "density_g_per_cm3": 6.4, "volume_Å3_per_atom": 14.84, "magnetic_order": "ferrimagnetic", "kind_of_order_is_decided_in_this_method": false, "net_moment_μB_per_formula_unit": 3.31, "formation_energy_with_spin_orbit_eV_per_atom": -2.399, "band_gap_with_spin_orbit_eV": 0.0, "states_at_fermi_level_with_spin_orbit_per_eV_per_atom": 0.21, "dimensions_of_bonding": 3, "is_polar": false, "nearest_neighbours_Å": {"Pu–O": 1.91, "Cu–O": 2.29, "K–O": 2.97}, "neighbours": {"K": "12 O (6 at 2.97 and 6 at 2.98 Å) [KO₁₂ cuboctahedron]", "Cu": "6 O at 2.29 Å [CuO₆ octahedron]", "Pu": "6 O (2 at 1.91 and 4 at 2.10 Å) [PuO₆ octahedron]", "O1": "2 Pu at 2.10 Å (180° apart) and 4 K at 2.97 Å", "O2": "1 Pu at 1.91 Å, 1 Cu at 2.29 Å and 4 K at 2.98 Å"}, "shortest_distances_of_other_pairs_Å": {"K–Cu": 3.64, "K–Pu": 3.64}, "lowest_mixture_of_other_formulas": [{"formula": "K2Pu2O7", "space_group": "P-1", "share_of_atoms": 0.55, "formation_energy_eV_per_atom": -2.639, "structure_is_by_analogy": true}, {"formula": "K2PuO4", "space_group": "I4/mmm", "share_of_atoms": 0.35, "formation_energy_eV_per_atom": -2.475, "structure_is_from": "the Materials Project"}, {"formula": "CuO", "space_group": "C2/c", "share_of_atoms": 0.1, "formation_energy_eV_per_atom": -0.771, "structure_is_from": "the Materials Project"}], "energy_above_that_mixture_meV_per_atom": 73}, "structure": {"cell": {"a": 8.404}, "sites": [["K", "8c", 0.25, 0.25, 0.25], ["Cu", "2a", 0, 0, 0], ["Pu", "6b", 0, 0.5, 0.5], ["O", "12d", 0.25, 0, 0.5], ["O", "12e", 0.2724, 0, 0]], "relaxed_in": "r²SCAN", "before_relaxation": {"source": "a calculated one from the Alexandria database", "space_group": "Im-3m", "cell": {"a": 8.482}, "sites": [["K", "8c", 0.25, 0.25, 0.25], ["Cu", "2a", 0, 0, 0], ["Pu", "6b", 0, 0.5, 0.5], ["O", "12d", 0.25, 0, 0.5], ["O", "12e", 0.2723, 0, 0]]}}, "notes_on_the_results": {"notes": ["Through its 6 O, Cu shares corners with 6 Pu. Through its 6 O, Pu shares corners with 2 Cu and 4 Pu (Pu–O–Pu 180°). That count leaves out K.", "The magnetic order is undecided, since the lowest states are too close to rank with confidence.", "In its magnetic order, a distortion strains the crystal by up to 0.9% and shifts atoms by up to 0.08 Å, which is averaged out in the structure that is given. Before that averaging, 2/3 of Pu has 6 O (2 at 1.89, 2 at 2.08 and 2 at 2.19 Å) and 1/3 has 6 O (2 at 1.96 and 4 at 2.03 Å)."]}, "run_times": {"relaxation_and_ground_state": ["The learned potential PET-OMat, first guess at the structure, which DFT may not use (20 atoms): 9 s on 4 vCPUs (Intel Xeon).", "r²SCAN single point, 15 runs: from 30 s (20 atoms, 4×4×4 k-mesh, light settings) to 1.7 min (20 atoms, 4×4×4 k-mesh, spin-polarised, light settings) on 4 vCPUs (Intel Xeon), summing to 15 min.", "r²SCAN single point, 15 runs (spin-polarised): from 20 s to 2.8 min (both of those: 20 atoms, 4×4×4 k-mesh, light settings) on 16 vCPUs, summing to 20 min.", "r²SCAN relaxation, 10 runs (spin-polarised): from 38 s (20 atoms, 5×5×5 k-mesh, 2 steps) to 27 min (40 atoms, 96 k-points, 16 steps) on 16 vCPUs, summing to 50 min.", "r²SCAN single point with band energies, 2 runs (20 atoms, 7×7×7 k-mesh, spin-polarised): 49 s (bands at 3 k-points) and 77 s (bands at 95 k-points) on 16 vCPUs (Intel Xeon).", "r²SCAN single point with density of states (20 atoms, 4×4×4 k-mesh, 8×8×8 k-mesh for the density of states, spin-polarised): 41 s on 16 vCPUs (Intel Xeon).", "r²SCAN+SOC single point with density of states (20 atoms, 4×4×4 k-mesh, 8×8×8 k-mesh for the density of states): 4.9 min on 16 vCPUs (Intel Xeon).", "Together these used 22 vCPU-hours."]}}